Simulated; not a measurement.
{"formula": "Mn3O4", "space_group": "I4_1/amd", "property": "the elastic constants, and the bulk, shear and Young's moduli", "method": {"name": "small strains, starting from the crystal as relaxed in vdW-DF-cx", "program": "VASP 6.6.1", "run_in": "vdW-DF-cx", "as_run": ["VASP strained the relaxed crystal, in vdW-DF-cx."], "in_general": "The cell is strained slightly along each independent direction, its atoms are relaxed, and the elastic constants are read from the stresses, in the ground state's own method and magnetic order. The moduli are Hill's means for a dense polycrystal at 0 K. They say how a perfect crystal gives at first, and nothing of when it yields or breaks. Our DFT code, VASP or ABINIT gives the forces and stresses, and our own scripts fit the constants to them. Outside our DFT code they also relax the atoms, and they correct VASP's stress for its cutoff."}, "notes": ["VASP strained the relaxed crystal, in vdW-DF-cx."], "values": {"bulk_modulus_in_GPa": 132, "shear_modulus_in_GPa": 40, "Young's_modulus_in_GPa": 109}, "structure": {"origin_choice": 2, "cell": {"a": 5.711, "c": 9.347}, "sites": [["Mn", "4a", 0, 0.75, 0.125], ["Mn", "8d", 0, 0, 0.5], ["O", "16h", 0, 0.0243, 0.2567]], "relaxed_in": "vdW-DF-cx", "starting_structure": "a measured one from the Crystallography Open Database"}, "notes_on_the_results": {"notes": ["Elastic constants in GPa (atoms relaxed under strains of about 1%, x along a and y in the plane of a and b, averaged over magnetic domains): C₁₁ = 236, C₁₂ = 93.0, C₁₃ = 100, C₃₃ = 151, C₄₄ = 41.1, C₆₆ = 22.5.", "A polycrystal, by Hill's mean: bulk modulus 132 GPa, shear modulus 40.0 GPa, Young's modulus 109 GPa, Poisson's ratio 0.36."]}, "run_times": {"this_calculation": ["The learned potential PET-OMat, finite-difference Hessian to precondition DFT's relaxation, 7 runs (14 atoms): 10 to 12 s each on 4 vCPUs (Intel Xeon), summing to 77 s.", "VASP, vdW-DF-cx relaxation in a fixed cell for the elastic constants, 7 runs (14 atoms, 300 k-points, spin-polarised): from 10 min (2 steps) to 30 min (4 steps) on 16 vCPUs (AMD EPYC), summing to 2.8 h.", "Together these used 45 vCPU-hours."]}}